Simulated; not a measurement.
{"formula": "BaTm2CuO5", "space_group": "Pnma", "property": "the electronic and static permittivities, Born charges and optical vibrations at Γ", "method": {"name": "the dielectric response, starting from the crystal as relaxed in PBE", "program": "our DFT code", "run_in": "PBE", "as_run": ["Our DFT code calculated the response to a field and the vibrations at Γ by perturbation theory in PBE, for the relaxed crystal, in its magnetic order and averaged over that order's domains."], "by_quantity": ["birefringence: PBE, of the electrons alone, at long wavelengths; in size", "refractive index: PBE, of the electrons alone, at long wavelengths"], "in_general": "Perturbation theory gives the electronic permittivity and, except in most magnets, the Born charges. Where it can't take the ground state's functional, another stands in. Harmonic vibrations give the ions' part. Against measurements, r²SCAN's electronic permittivity was typically 5% off (HSE06's 2%), at worst 31% high or 66% low, and the top frequency 3%. Across 120 crystals, r²SCAN's static permittivity was typically 4% off below 20, and 21% above. Our DFT code gives the electrons' response and force constants. A repeat uses VASP. Our own scripts take slopes where runs give only forces or Berry phases, impose symmetry and sum rules, find the modes, and apply Gonze and Lee's formulas.", "caveats": ["In our tests r²SCAN's ε∞ was 7% above measurement in GaAs, but 29% in Cu₂O, whose band edge has d states.", "Our PAW files hold the 4f electrons of Tm in the core, as those of a trivalent ion, so its 4f moments and levels are left out unless a method treats that shell by name."]}, "notes": ["Our DFT code calculated the response to a field and the vibrations at Γ by perturbation theory in PBE, for the relaxed crystal, in its magnetic order and averaged over that order's domains."], "caution": "Some of these results are doubtful; see the notes after them.", "values": {"electronic_permittivity": 6.4, "static_permittivity": 21.8, "refractive_index": 2.529, "birefringence": 0.542, "lowest_optical_vibration_at_Γ_in_cm⁻¹": 60, "highest_vibration_at_Γ_without_the_longitudinal_shift_in_cm⁻¹": 581, "highest_vibration_at_Γ_with_the_longitudinal_shift_in_cm⁻¹": 583}, "structure": {"cell": {"a": 12.101, "b": 5.638, "c": 7.141}, "sites": [["Ba", "4c", 0.0956, 0.25, 0.069], ["Tm", "4c", 0.2132, 0.25, 0.6138], ["Tm", "4c", 0.4261, 0.25, 0.8973], ["Cu", "4c", 0.3391, 0.25, 0.2818], ["O", "4c", 0.3998, 0.25, 0.5868], ["O", "8d", 0.0682, 0.5037, 0.6594], ["O", "8d", 0.2279, 0.0022, 0.3577]], "relaxed_in": "PBE", "starting_structure": "a calculated one from the Materials Project"}, "notes_on_the_results": {"notes": ["Electronic permittivity ε∞, with the ions held: 6.87 along a, 7.50 along b and 4.82 along c, with a mean of 6.40. Well below the gap and above the vibrations, the mean gives a refractive index of 2.529, and the birefringence is 0.542. In PBE, whose gaps are usually too narrow, the least direct gap is only 0.85 eV, so the index and the figures that follow from it may be too large. In our tests r²SCAN's ε∞ was 7% above measurement in GaAs, but 29% in Cu₂O, whose band edge has d states.", "Born charges in e, as means over directions, with their range over an element's sites: Ba +2.83, Tm +3.62 to +4.13, Cu +1.49, O −2.62 to −2.35.", "Static permittivity, with the ions free and the cell held: 20.8 along a, 22.8 along b and 21.8 along c, with a mean of 21.8. Of the 15.4 that the ions add to the mean, 2.65 comes from the vibration at 250 cm⁻¹ (kinetic energy 73% O and 22% Tm), 2.12 from that at 188 cm⁻¹ (55% O, 26% Cu and 19% Tm) and 1.75 from that at 88 cm⁻¹ (74% Ba and 16% Tm). The lowest vibration that adds 0.1 or more is at 87 cm⁻¹ (55% Ba and 40% Tm), and adds 0.17. The polar vibrations' mean frequency, weighted by what each adds and taken over inverse squares, is 154 cm⁻¹.", "Optical vibrations at Γ, without the longitudinal shift, run from 60 to 581 cm⁻¹, and number 105. The lowest one's kinetic energy is 58% Tm, 17% Ba, 14% O and 11% Cu, and the highest one's 100% O. With the field that a long polar wave brings, the highest frequency in any direction is 583 cm⁻¹."], "on_the_method": {"caveats": ["In PBE, whose gaps are usually too narrow, the least direct gap is only 0.85 eV, so the index and the figures that follow from it may be too large."]}}, "run_times": {"this_calculation": ["Our DFT code, PBE DFPT Γ-point phonons, permittivity and Born charges with their ground state (72 atoms, 32 k-points, 144-point k-mesh for the field's response in a reduced basis, spin-polarised): 11 h on 32 vCPUs (AMD EPYC)."]}}